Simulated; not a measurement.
{"formula": "CoNiAs", "space_group": "P4/nmm", "property": "optical response and colour of a metal", "method": {"name": "r²SCAN", "program": "dft", "known_error": "In our tests on 21 metals, its reflectance near 633 nm missed the measured one by 4 percentage points in the median, but by 19 to 28 in copper, TiN and AuAl₂, and in an earlier test by 38 in VN."}, "notes": ["The spectrum is that of independent particles, without local fields or spin–orbit coupling. The free electrons' damping isn't calculated, but taken as 0.1 eV. The transitions between bands are smeared by 0.1 eV, and their lifetimes, which would smooth peaks and dips, are left out.", "A reflectance is a flat surface's at normal incidence, and the colour is that of its mirror reflection in daylight. They and ε are means over polarisations. The film is free-standing and has that mean ε, and the sunlight is AM1.5G. The sphere is far smaller than the wavelength, and a value for a range is a mean over photon energy.", "These are the figures of the magnetic order that is given, and can change much with that order. The plasma energy and colour can be far off if the moments are false. Its magnetic order, with its orbitals, has less symmetry than the structure, and so adds to any difference between polarisations. Domains, or warmth, would average that part out.", "The lowest plasmon is taken as the first energy at which ε₁ rises through zero with an ε₂ under 2, or under 5 if that zero is sharp. The strongest peak of energy loss can lie far higher. Over 8 eV ε₁ often grazes zero, so the plasmon can be many eV wide, and another zero could have counted. Its energy hasn't been tested against measurement.", "The remaining notes are on the crystal's structure and ground state.", "r²SCAN puts the magnetic metals Cr, Fe and Co too low in energy beside many of their compounds, so one that has been made can seem unstable, most of all where that element is among its competing phases.", "r²SCAN can give a metal moments that are too large, or that the real one lacks, and can choose the wrong order."], "caution": "The crystal's structure or ground state is in some doubt; see the notes after the results.", "structure": {"origin_choice": 2, "cell": {"a": 3.526, "c": 5.923}, "sites": [["Co", "2c", 0.25, 0.25, 0.3544], ["Ni", "2a", 0.75, 0.25, 0], ["As", "2c", 0.25, 0.25, 0.7356]], "relaxed_in": "r²SCAN", "starting_structure": "a calculated one from the Alexandria database"}, "values": {"unscreened_plasma_energy_of_free_electrons_eV": 2.43, "polarisation_of_plasmon_and_onset": "across c", "lowest_plasmon_eV": 19.29, "interband_onset_eV": null, "reflectance_percent": {"450 nm": 50, "550 nm": 54, "633 nm": 58, "650 nm": 58}, "permittivity_at_633_nm": {"ε1": -2.2, "ε2": 22}, "interband_ε2": {"0.5 eV": 36, "0.75 eV": 38, "1 eV": 51, "1.25 eV": 37, "1.5 eV": 31, "2 eV": 21, "3 eV": 11, "5 eV": 6.9}, "plasmonic_quality_−ε1/ε2_at_633_nm": 0.1, "colour_CIELAB": {"L*": 79, "a*": 1, "b*": 5, "C*": 5}, "sunlight_absorbed_by_an_opaque_piece_percent": 43, "daylight_through_a_10_nm_film_percent": 24, "width_of_hyperbolic_range_eV": null, "absorption_of_a_small_sphere_in_water_um2_per_um3": {"400 to 700 nm": 17, "700 to 1350 nm": 4.0}, "mean_interband_ε2_from_800_to_2500_nm": 40}, "ground_state": {"method": "r²SCAN", "program": "dft", "energy_above_hull_meV_per_atom": 102, "magnetic_order": "antiferromagnetic"}, "notes_on_the_results": {"notes": ["The free electrons' plasma energy is 2.43 eV (2.5 across c and 2.4 along c). The plasmon is given for light polarised across c, where the crystal conducts best. That polarisation's ε₁ first rises through zero at 0.31 eV, but with an ε₂ of 62 that is too damped to count as a plasmon. The lowest zero that is sharp, or has little loss, is the plasmon at 19.29 eV.", "Up to 8 eV, the mean ε₂ of the transitions between bands has local peaks of 52 at 1.0 eV and 8.7 at 6.1 eV. For light polarised across c, the ε₂ of the transitions between bands is already over 1 at 0.3 eV, the lowest energy that is looked at, so no onset is given. A clear window, in which it stays under 1 just above the plasmon, is looked for only where the plasmon lies under 5 eV.", "At 633 nm, by axis, ε is 0.33 + 22i across c and −7.2 + 22i along c. Depending on the polarisation, the reflectance runs from 54 to 62%, a contrast of 8 points.", "The absorption of a small sphere of it in water has no strong, clear peak between 0.5 and 5 eV, but rises to 46 μm² per μm³ by 5 eV. The sphere's plasmon needs ε₁ near −3.5 and a small ε₂.", "From 1.16 eV to 2.36 eV, ε₁ is negative for one polarisation and positive for another, and that is the widest of several such stretches. But to count as hyperbolic it has to be larger in size than ε₂ in both, and no such range is 0.05 eV wide. Within that stretch it comes nearest at 1.74 eV, where ε is 2.2 + 25i across c and −7.2 + 28i along c.", "The order of its spins splits polarisations that the structure makes alike, so its contrast between polarisations and any hyperbolic range may owe something to that order, and aren't given as values.", "The remaining notes are on the crystal's structure and ground state.", "Another structure of this formula, one from OQMD in space group P4/nmm too but with its atoms arranged differently, lies 30 meV per atom below the crystal.", "In its magnetic order, a distortion strains the crystal by up to 0.3%, which is averaged out in the structure that is given."]}, "run_times": {"this_property": ["r²SCAN single point with independent-particle optics (12 atoms, 588 k-points, 294-point k-mesh for the optics, 189 bands, k·p interpolation between the k-points, spin-polarised): 2.6 min on 16 vCPUs (Intel Xeon)."]}}